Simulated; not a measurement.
{"formula": "Bi2Ti2O7", "space_group": "C2/m", "property": "refractive index and optical absorption", "method": {"name": "r²SCAN with spin–orbit coupling, by independent particles, with the shift that would give HSE06's gap without the coupling, and without excitons, local fields or phonons", "program": "dft", "known_error": "In our tests it missed 15 measured gaps of compounds of Tl, Pb or Bi by 0.4 eV on average, mostly too low, and eight refractive indices were 4% too high."}, "notes": ["Each transition is smeared by 0.1 eV, which limits how well an onset is placed.", "The onsets share the error of HSE06's gap. In our tests on 25 oxides of early transition metals to which it gave 2 to 4 eV, HSE06 missed the measured gap, mostly an edge of absorption, by 0.4 eV on average, and was usually too wide.", "The remaining notes are on the crystal's structure and ground state.", "With spin–orbit coupling a gap in r²SCAN is usually too narrow, so it needn't be nearer the real one than the gap without."], "values": {"refractive_index_at_long_wavelengths": 2.26, "electronic_permittivity": 5.09, "refractive_index_at_589_nm": 2.35, "refractive_index_at_589_nm_by_polarisation": {"along b": 2.32, "at 38° from a": 2.34, "at 31° from c": 2.39}, "birefringence_at_long_wavelengths": 0.061, "birefringence_at_589_nm": 0.078, "abbe_number": 18, "onset_of_direct_absorption_at_1_per_μm_eV": 3.81, "onset_above_band_gap_eV": 0.36, "onset_of_direct_absorption_at_10_per_μm_eV": 4.1, "direct_absorption_at_589_nm_per_μm": 0, "efficiency_of_an_ideal_solar_cell_0.5_μm_thick_by_direct_absorption_percent": 0.4}, "structure": {"cell": {"a": 7.599, "b": 8.202, "c": 5.18, "beta": 96.19}, "sites": [["Bi", "4g", 0, 0.2845, 0], ["Ti", "4i", 0.2391, 0, 0.4595], ["O", "2c", 0, 0, 0.5], ["O", "4i", 0.3922, 0, 0.7719], ["O", "8j", 0.2254, 0.3278, 0.7408]], "relaxed_in": "r²SCAN", "starting_structure": "a calculated one from the Alexandria database"}, "ground_state": {"method": "r²SCAN", "program": "dft", "energy_above_hull_meV_per_atom": 47, "magnetic_order": "none"}, "notes_on_the_results": {"notes": ["Every transition is moved up by 0.66 eV, which without the coupling would make the least direct gap 3.86 eV, as in HSE06. The coupling narrows r²SCAN's least direct gap by 0.40 eV, to 2.79 eV, which the shift makes 3.45 eV. The band gap is taken as 3.45 eV too, since the change in r²SCAN's would leave the one in HSE06 at 3.54 eV, above that direct gap.", "Direct absorption that is under 1 per μm, but can still matter in a thick piece, begins at the least direct gap of 3.45 eV.", "Some polarisation reaches 1 per μm at 3.70 eV, and at 3.98 eV all of them do, a spread of 0.28 eV.", "Up to 10 eV, the mean ε₂, smoothed, has a peak of 7.2 at 7.4 eV.", "Without the coupling, by the same functional and shift, absorption would reach 1 per μm at 4.17 eV, which is 0.31 eV above its band gap of 3.86 eV; the spread between polarisations would be 0.24 eV; the index at 589 nm would be 2.30; the Abbe number would be 20.9; a film's efficiency would be 0.0%.", "The remaining notes are on the crystal's structure and ground state.", "Another structure of this formula, one from the Materials Project in space group Pna2_1, lies 29 meV per atom below the crystal.", "Without spin–orbit coupling, a wide gap in r²SCAN of an oxide of Bi is typically within about 10% of the measured edge of absorption."]}, "run_times": {"this_property": ["r²SCAN single point (11 atoms, 54 k-points): 4 s on 4 vCPUs (AMD EPYC).", "HSE06 single point with band energies (11 atoms, 36 k-points, bands at 4 k-points): 26 s on 16 vCPUs (AMD EPYC).", "r²SCAN+SOC single point with band energies (11 atoms, 54 k-points, with a search for the band edges): 49 s on 16 vCPUs (AMD EPYC).", "r²SCAN+SOC single point with independent-particle optics (11 atoms, 128 k-points, 1,024-point k-mesh for the optics, 90 empty bands): 7.5 min on 16 vCPUs (AMD EPYC).", "r²SCAN single point with independent-particle optics (11 atoms, 128 k-points, 1,024-point k-mesh for the optics, 45 empty bands): 33 s on 16 vCPUs (AMD EPYC).", "r²SCAN single point with independent-particle optics (11 atoms, 120 k-points, 45 empty bands): 6.1 min on 4 vCPUs (AMD EPYC).", "Together these used 2.9 vCPU-hours."]}}